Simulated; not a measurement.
{"formula": "BaAu4Zn2", "space_group": "I4/mmm", "property": "optical response and colour of a metal", "method": {"name": "r²SCAN", "program": "dft", "known_error": "In our tests on 21 metals, its reflectance near 633 nm missed the measured one by 4 percentage points in the median, but by 19 to 28 in copper, TiN and AuAl₂, and in an earlier test by 38 in VN."}, "notes": ["The spectrum is that of independent particles, without local fields or spin–orbit coupling. The free electrons' damping isn't calculated, but taken as 0.1 eV. The transitions between bands are smeared by 0.1 eV, and their lifetimes, which would smooth peaks and dips, are left out.", "A reflectance is a flat surface's at normal incidence, and the colour is that of its mirror reflection in daylight. They and ε are means over polarisations. The film is free-standing and has that mean ε, and the sunlight is AM1.5G. The sphere is far smaller than the wavelength, and a value for a range is a mean over photon energy. The dip is the lowest clear local minimum from 390 to 750 nm, and its place is only rough.", "r²SCAN puts the filled d bands of Au too high, so any transitions from them begin too low, in a true metal by some tenths of an eV.", "The lowest plasmon is taken as the first energy at which ε₁ rises through zero with an ε₂ under 2, or under 5 if that zero is sharp."], "structure": {"cell": {"a": 7.182, "c": 5.452}, "sites": [["Ba", "2a", 0, 0, 0], ["Au", "8h", 0.3038, 0.3038, 0], ["Zn", "4d", 0, 0.5, 0.25]], "relaxed_in": "r²SCAN", "starting_structure": "a guess, made by putting other elements into a known structure and scaling its cell"}, "values": {"unscreened_plasma_energy_of_free_electrons_eV": 4.7, "least_unscreened_plasma_energy_over_polarisations_eV": 4.59, "polarisation_of_plasmon_and_onset": "none, as they are those of the mean ε", "lowest_plasmon_eV": null, "interband_onset_eV": null, "reflectance_percent": {"450 nm": 62, "550 nm": 63, "633 nm": 59, "650 nm": 58}, "permittivity_at_633_nm": {"ε1": -3.5, "ε2": 25}, "dip_in_reflectance": {"wavelength_nm": 660, "reflectance_percent": 58}, "interband_ε2": {"0.5 eV": 56, "0.75 eV": 33, "1 eV": 29, "1.25 eV": 30, "1.5 eV": 24, "2 eV": 25, "3 eV": 8.4, "5 eV": 4.7}, "plasmonic_quality_−ε1/ε2_at_633_nm": 0.14, "colour_CIELAB": {"L*": 84, "a*": -3, "b*": 1, "C*": 3}, "sunlight_absorbed_by_an_opaque_piece_percent": 36, "daylight_through_a_10_nm_film_percent": 20, "width_of_hyperbolic_range_eV": 0.0, "absorption_of_a_small_sphere_in_water_um2_per_um3": {"400 to 700 nm": 19, "700 to 1350 nm": 5.3}, "mean_interband_ε2_from_800_to_2500_nm": 32}, "ground_state": {"method": "r²SCAN", "program": "dft", "energy_above_hull_meV_per_atom": 106, "magnetic_order": "none"}, "notes_on_the_results": {"notes": ["The free electrons' plasma energy is 4.70 eV (4.6 across c and 4.9 along c). The mean ε₁ first rises through zero at 6.80 eV, but with an ε₂ of 3.3 that is too damped to count as a plasmon. With such a loss a zero counts only if its width is under a fifth of its energy, and this one's width is 2.94 eV. The mean ε has no plasmon up to 20 eV.", "The mean ε₂ of the transitions between bands is already over 1 at 0.3 eV, the lowest energy that is looked at, so no onset is given.", "At 633 nm, depending on the polarisation, it reflects 62% across c and 53% along c, a contrast of 9 points.", "The absorption of a small sphere of it in water has no strong, clear peak between 0.5 and 5 eV, but rises to 96 μm² per μm³ by 5 eV. The sphere's plasmon needs ε₁ near −3.5 and a small ε₂.", "From 6.07 eV to 6.80 eV, ε₁ is negative for one polarisation and positive for another, and that is the widest of several such stretches. But to count as hyperbolic it has to be larger in size than ε₂ in both, and no such range is 0.05 eV wide. Within that stretch it comes nearest at 6.34 eV, where ε is −0.46 + 3.5i across c and 0.47 + 3.6i along c."]}, "run_times": {"this_property": ["r²SCAN single point with independent-particle optics (7 atoms, 8×8×8 k-mesh, 102 bands, k·p interpolation between the k-points): 73 s on 4 vCPUs (AMD EPYC)."]}}